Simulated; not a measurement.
{"formula": "Ti2SnS4", "space_group": "C2/m", "property": "Bader charges", "method": {"name": "r²SCAN, with Bader's analysis of the density", "program": "our DFT code", "known_error": "In our tests on over 100 crystals, our DFT code's and VASP's mean charges of an element differed by 0.01 e in the median, and by about 0.3 e at most, in perchlorates, where our DFT code's match a calculation with all the electrons."}, "notes": ["A Bader charge is not an oxidation state: in a salt it's usually smaller, and in an alloy it also counts how the atoms share the space.", "Our own script averages the atoms' charges, and gives any maximum of the density on a bond between two like atoms of a non-metal or metalloid to those atoms.", "Electrons between the atoms, as in an electride, count as an atom's unless the density has a maximum there.", "The values leave out spin–orbit coupling."], "values": {"mean_charges_e": {"Ti": 1.76, "Sn": 0.95, "S": -1.12}, "mean_basin_volumes_Å3": {"Ti": 9.1, "Sn": 25.5, "S": 25.6}}, "structure": {"cell": {"a": 15.456, "b": 3.415, "c": 5.973, "beta": 110.14}, "sites": [["Ti", "4i", 0.2531, 0, 0.2499], ["Sn", "2a", 0, 0, 0], ["S", "4i", 0.1497, 0, 0.8298], ["S", "4i", 0.3478, 0, 0.6716]], "relaxed_in": "r²SCAN", "starting_structure": "a calculated one from the Open Quantum Materials Database"}, "ground_state": {"method": "r²SCAN", "program": "our DFT code", "energy_above_hull_meV_per_atom": 64, "magnetic_order": "none"}, "run_times": {"this_property": ["Our DFT code, r²SCAN single point with Bader charges (7 atoms, 756 k-points): 11 s on 16 vCPUs (AMD EPYC)."]}}